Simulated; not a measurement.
{"formula": "C10H8O5", "space_group": "P-1", "property": "electric field gradients and quadrupole couplings", "method": {"name": "r²SCAN+rVV10", "program": "dft", "known_error": "In our tests on 74 crystals, 83 quadrupole couplings of various elements lay typically 10% from the measured ones, and within 25% four times in five, though small ones can be far off."}, "notes": ["The gradients are for atoms at rest. Vzz is the tensor's principal value of largest size. A coupling is the size of eQVzz/h, for the isotope's tabulated quadrupole moment Q (Stone, IAEA, INDC(NDS)-0833, 2021). A site's number counts its element's sites in the structure's order.", "Our tests had no ²H. Where water or a CH₃, NH₃ or NH₄ group turns, a measured coupling is an average, and can be far smaller.", "The remaining notes are on the crystal's structure and ground state.", "In a crystal of molecules, the gap in r²SCAN+rVV10 was typically 35 to 45% narrower than by G₀W₀ in our tests."], "caution": "Some of these results are doubtful; see the notes after them.", "values": {"sites": {"C1": {"Vzz_1e21_V_per_m2": 3.6, "asymmetry": 0.12}, "C2": {"Vzz_1e21_V_per_m2": 2.11, "asymmetry": 0.77}, "C3": {"Vzz_1e21_V_per_m2": 3.67, "asymmetry": 0.71}, "C4": {"Vzz_1e21_V_per_m2": -2.23, "asymmetry": 0.16}, "C5": {"Vzz_1e21_V_per_m2": 2.2, "asymmetry": 0.59}, "C6": {"Vzz_1e21_V_per_m2": -2.69, "asymmetry": 0.06}, "C7": {"Vzz_1e21_V_per_m2": 3.45, "asymmetry": 0.11}, "C8": {"Vzz_1e21_V_per_m2": 3.63, "asymmetry": 0.09}, "C9": {"Vzz_1e21_V_per_m2": 1.99, "asymmetry": 0.76}, "C10": {"Vzz_1e21_V_per_m2": 3.68, "asymmetry": 0.81}, "H1": {"Vzz_1e21_V_per_m2": 3.61, "asymmetry": 0.15, "isotope": "2H", "quadrupole_coupling_size_MHz": 0.249, "highest_NQR_line_MHz": 0.196}, "H2": {"Vzz_1e21_V_per_m2": 2.8, "asymmetry": 0.04, "isotope": "2H", "quadrupole_coupling_size_MHz": 0.194, "highest_NQR_line_MHz": 0.147}, "H3": {"Vzz_1e21_V_per_m2": 2.17, "asymmetry": 0.18, "isotope": "2H", "quadrupole_coupling_size_MHz": 0.15, "highest_NQR_line_MHz": 0.119}, "H4": {"Vzz_1e21_V_per_m2": 3.67, "asymmetry": 0.15, "isotope": "2H", "quadrupole_coupling_size_MHz": 0.254, "highest_NQR_line_MHz": 0.2}, "H5": {"Vzz_1e21_V_per_m2": 2.81, "asymmetry": 0.05, "isotope": "2H", "quadrupole_coupling_size_MHz": 0.194, "highest_NQR_line_MHz": 0.148}, "H6": {"Vzz_1e21_V_per_m2": 3.19, "asymmetry": 0.01, "isotope": "2H", "quadrupole_coupling_size_MHz": 0.221, "highest_NQR_line_MHz": 0.166}, "H7": {"Vzz_1e21_V_per_m2": 2.89, "asymmetry": 0.05, "isotope": "2H", "quadrupole_coupling_size_MHz": 0.2, "highest_NQR_line_MHz": 0.152}, "H8": {"Vzz_1e21_V_per_m2": 2.84, "asymmetry": 0.12, "isotope": "2H", "quadrupole_coupling_size_MHz": 0.196, "highest_NQR_line_MHz": 0.153}, "O1": {"Vzz_1e21_V_per_m2": -14.8, "asymmetry": 0.69, "Vzz_axis": "at 89° to the line to its nearest atom, an H", "isotope": "17O", "quadrupole_coupling_size_MHz": 9.13, "highest_NQR_line_MHz": 2.54}, "O2": {"Vzz_1e21_V_per_m2": -14.3, "asymmetry": 0.34, "Vzz_axis": "at 89° to its shortest bond (to C)", "isotope": "17O", "quadrupole_coupling_size_MHz": 8.84, "highest_NQR_line_MHz": 2.59}, "O3": {"Vzz_1e21_V_per_m2": 12.2, "asymmetry": 0.08, "Vzz_axis": "at 47° to the line to its nearest atom, an H", "isotope": "17O", "quadrupole_coupling_size_MHz": 7.56, "highest_NQR_line_MHz": 2.27}, "O4": {"Vzz_1e21_V_per_m2": -13.3, "asymmetry": 0.37, "Vzz_axis": "at 90° to its shortest bond (to C)", "isotope": "17O", "quadrupole_coupling_size_MHz": 8.23, "highest_NQR_line_MHz": 2.4}, "O5": {"Vzz_1e21_V_per_m2": 12.9, "asymmetry": 0.21, "Vzz_axis": "at 43° to the line to its nearest atom, an H", "isotope": "17O", "quadrupole_coupling_size_MHz": 7.96, "highest_NQR_line_MHz": 2.37}}}, "structure": {"cell": {"a": 3.579, "b": 9.751, "c": 13.231, "alpha": 92.53, "beta": 95.18, "gamma": 104.15}, "sites": [["C", "2i", -0.0054, 0.0989, 0.3301], ["C", "2i", 0.0362, 0.2298, 0.3834], ["C", "2i", 0.0658, 0.9518, 0.1793], ["C", "2i", 0.0783, 0.7634, 0.5171], ["C", "2i", 0.1095, 0.0929, 0.2325], ["C", "2i", 0.1781, 0.7571, 0.4328], ["C", "2i", 0.1948, 0.3544, 0.3373], ["C", "2i", 0.267, 0.2167, 0.1869], ["C", "2i", 0.3098, 0.3474, 0.2396], ["C", "2i", 0.5071, 0.5218, 0.8077], ["H", "2i", 0.0434, 0.372, 0.9397], ["H", "2i", 0.1235, 0.9986, 0.6349], ["H", "2i", 0.1992, 0.8543, 0.0653], ["H", "2i", 0.2449, 0.6478, 0.9769], ["H", "2i", 0.2321, 0.4562, 0.3783], ["H", "2i", 0.2651, 0.7508, 0.3582], ["H", "2i", 0.3539, 0.211, 0.1111], ["H", "2i", 0.369, 0.3188, 0.7864], ["O", "2i", 0.1569, 0.6978, 0.0318], ["O", "2i", 0.1073, 0.1571, 0.785], ["O", "2i", 0.23, 0.955, 0.0948], ["O", "2i", 0.3508, 0.5225, 0.8867], ["O", "2i", 0.5193, 0.4047, 0.7568]], "relaxed_in": "r²SCAN+rVV10", "starting_structure": "a measured one from the Crystallography Open Database"}, "ground_state": {"method": "r²SCAN+rVV10", "program": "dft", "energy_above_hull_meV_per_atom": 240, "magnetic_order": "none"}, "notes_on_the_results": {"notes": ["By Löwdin's projections, O1's p orbital along the axis of Vzz holds 1.97 electrons, and the two across it 1.56 each on average; O2's p orbital along the axis of Vzz holds 1.84 electrons, and the two across it 1.49 each on average; O4's p orbital along the axis of Vzz holds 1.81 electrons, and the two across it 1.49 each on average. These counts move charge from anions to cations, so they compare only between sites with like neighbours, and to about 0.03 electron. In our tests such counts followed large changes of a gradient, but not always those of about 10%.", "Where the asymmetry is near 1, Vzz's sign and axis say little.", "The remaining notes are on the crystal's structure and ground state.", "Its volume ends 6% smaller than in the measured structure from which it began. The calculation leaves out thermal and zero-point expansion."]}, "run_times": {"this_property": ["r²SCAN+rVV10 single point with electric field gradients (46 atoms, 96 k-points): 18 s on 16 vCPUs (AMD EPYC).", "r²SCAN+rVV10 single point (46 atoms, 96 k-points): 30 s on 16 vCPUs (AMD EPYC).", "Together these used 13 vCPU-minutes."]}}